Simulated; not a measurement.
{"material": "KNbO₃/AgTa₀.₇₅Nb₀.₂₅O₃ on YScO₃(001)", "family": "junctions of perovskite oxides", "design": {"substrate": "YScO3", "face": "001", "first": "KNbO3", "second": "AgTa0.75Nb0.25O3"}, "junction": "KNbO₃/AgTa₀.₇₅Nb₀.₂₅O₃ on YScO₃(001)", "structure": "perovskite", "substrate": "YScO₃", "face": "(001)", "method": {"program": "dft", "version": "0.2.0 for most permittivities and relaxations of superlattices", "settings": "PAW at 520 eV. Each layer is relaxed in r²SCAN as a strained bulk crystal. Its band edges are those of a dielectric-dependent hybrid, which is PBE0 with its share of exact exchange set once to the inverse of the layer's electronic permittivity in r²SCAN. r²SCAN adds the shifts from a finer k-mesh and from spin–orbit coupling. The potentials at the atoms of an r²SCAN superlattice line up the two layers, whose middles are held while the interfaces relax, and the barriers are the mean of its two interfaces'."}, "check_against_measurements": {"summary": "The barrier for holes was compared with five measured junctions (Schafranek et al., 2011; Treske et al., 2015; Baniecki et al., 2017; Kim et al., 2019; Hoffmann et al., 2026), which are too few for a verdict. Two of the five are photoemission values that their authors think 0.3 and 0.4 eV too small, and two more junctions were left out since laboratories disagree. Its mean error was 0.58 eV in a value, more than the measured values' mean size of 0.34 eV, and 0.43 eV in a change between two junctions, which beats predicting no change (0.73 eV) only through one of the five. Two barriers calculated as 1.1 eV were measured as 0.16 and 0.30 eV, and one calculated as −0.54 eV as 0.15 eV. HSE06, which hadn't been chosen beforehand, did better on the same five, with 0.37 eV in a value and 0.16 eV in a change. The barrier for electrons did worse than predicting no change, with a mean error of 1.2 eV on six junctions, whose values were derived from valence offsets and gaps, or from tunnelling fits that their authors call underestimates (Kim et al., 2017 and 2019; Cho et al., 2021). Alloys and the gaps are unchecked.", "properties": {"barrier for holes": {"bar": "missed, with too few cases, an error in a change of 0.43 eV, against a bar of 0.35 and 0.73 for predicting no change, and an error in a value of 0.58 eV, against a bar of 0.17", "least_change_taken_as_resolved": "0.75 eV"}}, "failed": {"barrier for electrons": "an error in a change of 0.83 eV, against a bar of 0.13 and 0.27 for predicting no change"}}, "warnings": "An alloy is one small ordered cell, the interfaces are undoped, and the atoms don't vibrate. Whether a layer could be grown, or would relax its strain, separate or take another structure, is untested. Each bulk layer keeps a centre of inversion, so a ferroelectric is calculated unpolarised. The superlattice's free planes can polarise. In five junctions with a titanate, barring their moves in the plane changed the r²SCAN line-up by up to 0.05 eV. Relaxed in the DFT code's r²SCAN, eleven alloys' lattice constants lay from 0.1% below to 0.8% above the interpolated ones, so an alloy's strains can be out by that much. Two B cations in equal amounts are in rock-salt order, whose gap may be far from a random alloy's. The layers share an AO plane at one interface and a BO₂ plane at the other, and the barriers are the mean of the two. Those planes leave no charge even where the cations' valences differ, so any electron gas is left out.", "definitions": "The barrier for electrons is the second layer's conduction edge less the first's, and that for holes is the first's valence edge less the second's. Of the four methods, the last is the result, and the only one that the check against measurements speaks of. The substrate only sets the lattice in the plane. Strain is positive under tension, against a lattice that in an alloy is interpolated linearly between calculated ones.", "barriers_from_the_first_layer_into_the_second_eV": {"r²SCAN": {"electrons": 0.435, "holes": -0.445}, "HSE06": {"electrons": 0.495, "holes": -0.329}, "dielectric-dependent hybrid": {"electrons": 0.457, "holes": -0.453}, "that hybrid with spin–orbit coupling": {"electrons": 0.48, "holes": -0.548}}, "calculated_alignment": "staggered (type II)", "layers": [{"material": "KNbO₃", "is_an_ordered_model_of_an_alloy": false, "strains_along_the_cell_vectors_in_the_plane_percent": [-1.38, -1.38], "principal_strains_in_the_plane_percent": [-1.38, -1.38], "strain_along_the_growth_percent": 0.54, "mean_bonds_A": {"Nb–O": 1.983}, "mean_B_O_B_angles_degrees": {"in the plane": 179.9, "across the plane": 179.9}, "electronic_permittivity_r2scan": 5.67, "share_of_exact_exchange": 0.176, "orbitals_of_the_edges_r2scan": {"valence": {"O 2p": 1.0}, "conduction": {"Nb 4d": 1.0}}, "gap_eV": {"r²SCAN": 1.983, "HSE06": 2.87, "dielectric-dependent hybrid": 2.99, "that hybrid with spin–orbit coupling": 2.945}, "structure_before_relaxing_A": {"symbols": ["O", "O", "O", "O", "O", "O", "O", "O", "O", "O", "O", "O", "Nb", "Nb", "Nb", "Nb", "K", "K", "K", "K"], "cell": [[5.574, 0.0, 0.0], [0.0, 5.574, 0.0], [0.0, 0.0, 8.058915]], "positions": [[1.25415, 1.53285, -0.201501], [4.04115, 1.25415, 0.201501], [1.53285, 4.31985, -0.201501], [4.31985, 4.04115, 0.201501], [0.27866, 0.0, 2.014729], [2.50834, 2.787, 2.014729], [1.25415, 1.53285, 4.230959], [4.04115, 1.25415, 3.827956], [1.53285, 4.31985, 4.230959], [4.31985, 4.04115, 3.827956], [-0.27866, 0.0, 6.044186], [3.06566, 2.787, 6.044186], [0.0, 0.0, 0.0], [2.787, 2.787, 0.0], [0.0, 0.0, 4.029458], [2.787, 2.787, 4.029458], [2.787, 0.0, 2.014729], [0.0, 2.787, 2.014729], [2.787, 0.0, 6.044186], [0.0, 2.787, 6.044186]]}, "structure_after_relaxing_A": {"symbols": ["O", "O", "O", "O", "O", "O", "O", "O", "O", "O", "O", "O", "Nb", "Nb", "Nb", "Nb", "K", "K", "K", "K"], "cell": [[5.574, 0.0, 0.0], [0.0, 5.574, 0.0], [0.0, 0.0, 8.035135]], "positions": [[1.392372, 1.394614, 8.034291], [4.179372, 1.392386, 0.000845], [1.394628, 4.181614, 8.034291], [4.181628, 4.179386, 0.000845], [0.000935, 0.000122, 2.008784], [2.786065, 2.787122, 2.008784], [1.392372, 1.394614, 4.018413], [4.179372, 1.392386, 4.016723], [1.394628, 4.181614, 4.018413], [4.181628, 4.179386, 4.016723], [5.573065, -0.000122, 6.026352], [2.787935, 2.786878, 6.026352], [-0.0, 0.0, 0.0], [2.787, 2.787, 0.0], [-0.0, 0.0, 4.017568], [2.787, 2.787, 4.017568], [2.786974, -5.4e-05, 2.008784], [2.6e-05, 2.786946, 2.008784], [2.787026, 5.4e-05, 6.026352], [-2.6e-05, 2.787054, 6.026352]]}}, {"material": "AgTa₀.₇₅Nb₀.₂₅O₃", "is_an_ordered_model_of_an_alloy": true, "strains_along_the_cell_vectors_in_the_plane_percent": [0.36, 0.36], "principal_strains_in_the_plane_percent": [0.36, 0.36], "strain_along_the_growth_percent": -0.17, "mean_bonds_A": {"Ta–O": 1.992, "Nb–O": 1.995}, "mean_B_O_B_angles_degrees": {"in the plane": 162.0, "across the plane": 161.2}, "electronic_permittivity_r2scan": 6.2, "share_of_exact_exchange": 0.161, "orbitals_of_the_edges_r2scan": {"valence": {"O 2p": 0.44, "Ag 4d": 0.556}, "conduction": {"O 2p": 0.006, "Ta 5d": 0.428, "Nb 4d": 0.547, "Ag 4d": 0.013}}, "gap_eV": {"r²SCAN": 1.973, "HSE06": 3.037, "dielectric-dependent hybrid": 2.993, "that hybrid with spin–orbit coupling": 2.876}, "structure_before_relaxing_A": {"symbols": ["O", "O", "O", "O", "O", "O", "O", "O", "O", "O", "O", "O", "Ta", "Ta", "Ta", "Nb", "Ag", "Ag", "Ag", "Ag"], "cell": [[5.574, 0.0, 0.0], [0.0, 5.574, 0.0], [0.0, 0.0, 7.838077]], "positions": [[1.25415, 1.53285, -0.195941], [4.04115, 1.25415, 0.195941], [1.53285, 4.31985, -0.195941], [4.31985, 4.04115, 0.195941], [0.278716, 0.0, 1.959519], [2.508284, 2.787, 1.959519], [1.53285, 1.25415, 4.114979], [4.31985, 1.53285, 3.723098], [1.25415, 4.04115, 4.114979], [4.04115, 4.31985, 3.723098], [-0.278716, 0.0, 5.878558], [3.065716, 2.787, 5.878558], [0.0, 0.0, 0.0], [2.787, 2.787, 0.0], [0.0, 0.0, 3.919039], [2.787, 2.787, 3.919039], [2.787, 0.0, 1.959519], [0.0, 2.787, 1.959519], [2.787, 0.0, 5.878558], [0.0, 2.787, 5.878558]]}, "structure_after_relaxing_A": {"symbols": ["O", "O", "O", "O", "O", "O", "O", "O", "O", "O", "O", "O", "Ta", "Ta", "Ta", "Nb", "Ag", "Ag", "Ag", "Ag"], "cell": [[5.574, 0.0, 0.0], [0.0, 5.574, 0.0], [-0.000257, 0.129778, 7.8419]], "positions": [[1.246573, 1.66837, 7.613139], [4.033837, 1.248252, 0.228359], [1.539906, 4.455526, 7.613541], [4.327171, 4.035408, 0.228761], [0.324121, 0.030526, 1.960449], [2.461922, 2.817542, 1.959591], [1.549052, 1.30202, 4.148644], [4.338997, 1.61261, 3.69257], [1.234746, 4.091168, 4.149331], [4.024691, 4.401758, 3.693257], [5.249622, 0.099252, 5.881451], [3.111821, 2.886236, 5.88231], [0.0, 0.0, -0.0], [2.787, 2.787, -0.0], [-0.000128, 0.064889, 3.92095], [2.786872, 2.851889, 3.92095], [2.785922, 0.034896, 1.963737], [0.003853, 2.821457, 1.963215], [2.787821, 0.094882, 5.878164], [-0.00411, 2.882321, 5.878685]]}}], "superlattice": {"thicknesses_A": {"AgTa₀.₇₅Nb₀.₂₅O₃": 21.6, "KNbO₃": 26.1}, "atoms_held": [1, 3, 6, 8, 11, 14, 17, 20, 23, 26, 29, 31, 34, 36, 39, 42, 45, 48, 51, 53, 56, 59, 63, 66, 70, 73, 76, 79, 82, 85, 89, 92, 95, 98, 102, 105, 108, 111, 115, 118], "structure_before_relaxing_A": {"symbols": ["O", "O", "O", "O", "O", "O", "O", "O", "O", "O", "O", "O", "O", "O", "O", "O", "O", "O", "O", "O", "O", "O", "O", "O", "O", "O", "O", "O", "O", "O", "O", "O", "O", "Ta", "Ta", "Ta", "Ta", "Ta", "Ta", "Ta", "Ta", "Nb", "Nb", "Nb", "Ag", "Ag", "Ag", "Ag", "Ag", "Ag", "Ag", "Ag", "Ag", "Ag", "Ag", "O", "O", "O", "O", "O", "O", "O", "O", "O", "O", "O", "O", "O", "O", "O", "O", "O", "O", "O", "O", "O", "O", "O", "O", "O", "O", "O", "O", "O", "O", "O", "O", "O", "O", "O", "O", "O", "O", "O", "Nb", "Nb", "Nb", "Nb", "Nb", "Nb", "Nb", "Nb", "Nb", "Nb", "Nb", "Nb", "Nb", "K", "K", "K", "K", "K", "K", "K", "K", "K", "K", "K", "K", "K"], "cell": [[5.574, 0.0, 0.0], [0.0, 5.574, 0.0], [-0.000707, 0.35689, 47.679414]], "positions": [[1.246123, 1.895482, 47.450653], [1.246573, 1.66837, 7.613139], [1.246316, 1.798148, 15.455039], [4.03358, 1.37803, 8.070259], [4.033323, 1.507808, 15.912159], [1.539456, 4.682638, 47.451055], [1.539906, 4.455526, 7.613541], [1.539649, 4.585304, 15.455441], [4.326914, 4.165186, 8.070661], [4.326657, 4.294964, 15.912561], [0.324121, 0.030526, 1.960449], [0.323864, 0.160304, 9.802349], [0.323607, 0.290082, 17.644249], [2.461922, 2.817542, 1.959591], [2.461665, 2.94732, 9.801491], [2.461408, 3.077098, 17.643391], [1.549052, 1.30202, 4.148644], [1.548795, 1.431798, 11.990544], [1.548538, 1.561576, 19.832444], [4.338997, 1.61261, 3.69257], [4.33874, 1.742388, 11.53447], [4.338483, 1.872166, 19.37637], [1.234746, 4.091168, 4.149331], [1.234489, 4.220946, 11.991231], [1.234232, 4.350724, 19.833131], [4.024691, 4.401758, 3.693257], [4.024434, 4.531536, 11.535157], [4.024177, 4.661314, 19.377057], [5.249622, 0.099252, 5.881451], [5.249365, 0.22903, 13.723351], [3.111821, 2.886236, 5.88231], [3.111564, 3.016014, 13.72421], [3.111307, 3.145792, 21.56611], [-0.0, -0.0, -0.0], [5.573743, 0.129778, 7.8419], [5.573486, 0.259556, 15.6838], [2.786743, 2.916778, 7.8419], [2.786486, 3.046556, 15.6838], [5.573872, 0.064889, 3.92095], [5.573615, 0.194667, 11.76285], [5.573358, 0.324445, 19.60475], [2.786872, 2.851889, 3.92095], [2.786615, 2.981667, 11.76285], [2.786358, 3.111445, 19.60475], [2.785922, 0.034896, 1.963737], [2.785665, 0.164674, 9.805637], [2.785408, 0.294452, 17.647537], [0.003853, 2.821457, 1.963215], [0.003596, 2.951235, 9.805115], [0.003339, 3.081013, 17.647015], [2.787821, 0.094882, 5.878164], [2.787564, 0.22466, 13.720064], [5.56989, 2.882321, 5.878685], [5.569633, 3.012099, 13.720585], [5.569376, 3.141877, 21.562485], [1.391665, 1.751504, 23.573164], [1.391665, 1.751504, 31.608299], [1.391665, 1.751504, 39.643434], [4.178665, 1.749276, 23.574853], [4.178665, 1.749276, 31.609988], [4.178665, 1.749275, 39.645123], [4.179372, 1.392386, 0.000845], [1.393921, 4.538504, 23.573164], [1.393921, 4.538504, 31.608299], [1.393921, 4.538504, 39.643434], [4.180921, 4.536276, 23.574853], [4.180921, 4.536276, 31.609988], [4.180921, 4.536276, 39.645123], [4.181628, 4.179386, 0.000845], [0.000228, 0.357011, 25.582792], [0.000228, 0.357011, 33.617927], [0.000228, 0.357011, 41.653062], [2.785358, 3.144012, 25.582792], [2.785358, 3.144012, 33.617927], [2.785358, 3.144012, 41.653062], [1.391665, 1.751504, 27.592421], [1.391665, 1.751504, 35.627556], [1.391665, 1.751504, 43.662691], [4.178665, 1.749276, 27.590731], [4.178665, 1.749276, 35.625866], [4.178665, 1.749276, 43.661001], [1.393921, 4.538504, 27.592421], [1.393921, 4.538504, 35.627556], [1.393921, 4.538504, 43.662691], [4.180921, 4.536276, 27.590731], [4.180921, 4.536276, 35.625866], [4.180921, 4.536276, 43.661001], [5.572358, 0.356767, 21.565225], [5.572358, 0.356767, 29.60036], [5.572358, 0.356767, 37.635495], [5.572358, 0.356767, 45.67063], [2.787228, 3.143768, 29.60036], [2.787228, 3.143768, 37.635495], [2.787228, 3.143768, 45.67063], [5.573293, 0.356889, 23.574008], [5.573293, 0.356889, 31.609143], [5.573293, 0.356889, 39.644278], [2.786293, 3.14389, 23.574008], [2.786293, 3.14389, 31.609143], [2.786293, 3.14389, 39.644278], [2.787, 2.787, -0.0], [5.573293, 0.356889, 27.591576], [5.573293, 0.356889, 35.626711], [5.573293, 0.356889, 43.661846], [2.786293, 3.14389, 27.591576], [2.786293, 3.14389, 35.626711], [2.786293, 3.14389, 43.661846], [2.786267, 0.356835, 25.582792], [2.786267, 0.356835, 33.617927], [2.786267, 0.356835, 41.653062], [5.573319, 3.143836, 25.582792], [5.573319, 3.143836, 33.617927], [5.573319, 3.143836, 41.653062], [2.786319, 0.356943, 21.565225], [2.786319, 0.356943, 29.60036], [2.786319, 0.356943, 37.635495], [2.786319, 0.356943, 45.67063], [5.573267, 3.143944, 29.60036], [5.573267, 3.143944, 37.635495], [5.573267, 3.143944, 45.67063]]}, "structure_after_relaxing_A": {"symbols": ["O", "O", "O", "O", "O", "O", "O", "O", "O", "O", "O", "O", "O", "O", "O", "O", "O", "O", "O", "O", "O", "O", "O", "O", "O", "O", "O", "O", "O", "O", "O", "O", "O", "Ta", "Ta", "Ta", "Ta", "Ta", "Ta", "Ta", "Ta", "Nb", "Nb", "Nb", "Ag", "Ag", "Ag", "Ag", "Ag", "Ag", "Ag", "Ag", "Ag", "Ag", "Ag", "O", "O", "O", "O", "O", "O", "O", "O", "O", "O", "O", "O", "O", "O", "O", "O", "O", "O", "O", "O", "O", "O", "O", "O", "O", "O", "O", "O", "O", "O", "O", "O", "O", "O", "O", "O", "O", "O", "O", "Nb", "Nb", "Nb", "Nb", "Nb", "Nb", "Nb", "Nb", "Nb", "Nb", "Nb", "Nb", "Nb", "K", "K", "K", "K", "K", "K", "K", "K", "K", "K", "K", "K", "K"], "cell": [[5.574, 0.0, 0.0], [0.0, 5.574, 0.0], [-0.000707, 0.35689, 47.679414]], "positions": [[1.349536, 1.78553, 47.569819], [1.246573, 1.66837, 7.613139], [1.215272, 1.829346, 15.485772], [4.03358, 1.37803, 8.070259], [4.001111, 1.473859, 15.909532], [1.437611, 4.574172, 47.558712], [1.539906, 4.455526, 7.613541], [1.572792, 4.616445, 15.455848], [4.326914, 4.165186, 8.070661], [4.367558, 4.256695, 15.879803], [0.22725, -0.034692, 1.969165], [0.323864, 0.160304, 9.802349], [0.267773, 0.285557, 17.64321], [2.557777, 2.78376, 1.971355], [2.461665, 2.94732, 9.801491], [2.52108, 3.159238, 17.63452], [1.60813, 1.251598, 4.115375], [1.548795, 1.431798, 11.990544], [1.552632, 1.566469, 19.678213], [4.414116, 1.691671, 3.715202], [4.33874, 1.742388, 11.53447], [4.346295, 1.897711, 19.468693], [1.177591, 4.043072, 4.12529], [1.234489, 4.220946, 11.991231], [1.198696, 4.327932, 19.825875], [3.951116, 4.480992, 3.730259], [4.024434, 4.531536, 11.535157], [3.987202, 4.710523, 19.473399], [5.263091, 0.086238, 5.881122], [5.249365, 0.22903, 13.723351], [3.101498, 2.872511, 5.883717], [3.111564, 3.016014, 13.72421], [2.945188, 3.103141, 21.587889], [-0.000888, 0.068175, -0.006139], [5.573743, 0.129778, 7.8419], [5.586374, 0.181473, 15.678362], [2.786743, 2.916778, 7.8419], [2.787897, 2.972996, 15.684795], [5.591738, 0.214047, 3.923036], [5.573615, 0.194667, 11.76285], [5.564423, 0.213169, 19.605691], [2.766493, 3.011137, 3.927662], [2.786615, 2.981667, 11.76285], [2.783387, 3.001684, 19.604767], [2.799604, 0.140691, 1.945691], [2.785665, 0.164674, 9.805637], [2.777277, 0.235916, 17.637122], [-0.01798, 2.904522, 1.93668], [0.003596, 2.951235, 9.805115], [0.009018, 3.024617, 17.653244], [2.801916, 0.135322, 5.897964], [2.787564, 0.22466, 13.720064], [5.555216, 2.910987, 5.89665], [5.569633, 3.012099, 13.720585], [5.577118, 3.037915, 21.60984], [1.373102, 1.775552, 23.547912], [1.391665, 1.751504, 31.608299], [1.404108, 1.716108, 39.639539], [4.176449, 1.748437, 23.659824], [4.178665, 1.749276, 31.609988], [4.168659, 1.716353, 39.648613], [4.11192, 1.311294, 0.086399], [1.395582, 4.546486, 23.529788], [1.393921, 4.538504, 31.608299], [1.379822, 4.503633, 39.64018], [4.161885, 4.555842, 23.623206], [4.180921, 4.536276, 31.609988], [4.190874, 4.504733, 39.647594], [4.250036, 4.09644, 0.075466], [0.040248, 0.343421, 25.587518], [0.000228, 0.357011, 33.617927], [0.016524, 0.352999, 41.654291], [2.766469, 3.145899, 25.589036], [2.785358, 3.144012, 33.617927], [2.778898, 3.140284, 41.651093], [1.428277, 1.730297, 27.603716], [1.391665, 1.751504, 35.627556], [1.423801, 1.743504, 43.680325], [4.214252, 1.750799, 27.582485], [4.178665, 1.749276, 35.625866], [4.213125, 1.768196, 43.636745], [1.427872, 4.538961, 27.610288], [1.393921, 4.538504, 35.627556], [1.421923, 4.55195, 43.681335], [4.216087, 4.516311, 27.586794], [4.180921, 4.536276, 35.625866], [4.208213, 4.533984, 43.637712], [5.477936, 0.430437, 21.587775], [5.575608, 0.353519, 29.601985], [5.572358, 0.356767, 37.635495], [5.51621, 0.357274, 45.675431], [2.799966, 3.138043, 29.603087], [2.787228, 3.143768, 37.635495], [2.848985, 3.142395, 45.662268], [5.562076, 0.248476, 23.579289], [5.573293, 0.356889, 31.609143], [5.56858, 0.431204, 39.641574], [2.792071, 3.033057, 23.586084], [2.786293, 3.14389, 31.609143], [2.779921, 3.218535, 39.648441], [2.7583, 2.861449, -0.002075], [5.500097, 0.341539, 27.592889], [5.573293, 0.356889, 35.626711], [5.494093, 0.372233, 43.654993], [2.709695, 3.129556, 27.597366], [2.786293, 3.14389, 35.626711], [2.713448, 3.159241, 43.667499], [2.769348, 0.322919, 25.595434], [2.786267, 0.356835, 33.617927], [2.76881, 0.376734, 41.652813], [5.56024, 3.110301, 25.588242], [5.573319, 3.143836, 33.617927], [5.557032, 3.163582, 41.651194], [2.774252, 0.269463, 21.619669], [2.772889, 0.351435, 29.607969], [2.786319, 0.356943, 37.635495], [2.769251, 0.385897, 45.659455], [5.558996, 3.138136, 29.606869], [5.573267, 3.143944, 37.635495], [5.554048, 3.168068, 45.65909]]}}, "run_times": ["r²SCAN relaxation of a strained layer in the DFT code, 4 runs (20 atoms): 29 to 47 s each on 16 vCPUs (AMD EPYC, Intel Xeon).", "r²SCAN bands and permittivity of a strained layer in the DFT code, 2 runs (20 atoms): 80 to 97 s each on 16 vCPUs (AMD EPYC).", "r²SCAN, HSE06, dielectric-dependent hybrid and spin–orbit levels of a strained layer in the DFT code, 2 runs (20 atoms): 86 to 248 s each on 16 vCPUs (AMD EPYC).", "r²SCAN relaxation of the superlattice (120 atoms): 405 s on 16 vCPUs (Intel Xeon)."]}